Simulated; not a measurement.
{"formula": "AgMgMnCl6", "space_group": "P-31c", "property": "electric field gradients and quadrupole couplings", "method": {"name": "r²SCAN+U (U = 1.7 eV on Mn)", "program": "dft", "known_error": "In our tests on 74 crystals, none a known magnet or with a U, 83 quadrupole couplings lay typically 10% from the measured ones, but small ones can be far off, and in four salts with nearly degenerate d orbitals Fe's Mössbauer splittings were mostly 1.6 to 3 times too large."}, "notes": ["The gradients are for atoms at rest. Vzz is the tensor's principal value of largest size. A coupling is the size of eQVzz/h, for the isotope's tabulated quadrupole moment Q (Stone, IAEA, INDC(NDS)-0833, 2021).", "The gradients are those of the magnetic state, whose order, uneven filling of the orbitals or slight distortion can give a site a gradient or an asymmetry that the structure's symmetry forbids. Where it makes a site's atoms differ, the largest is given. An NQR line leaves out the hyperfine field of that order, which would split it.", "The remaining notes are on the crystal's structure and ground state.", "r²SCAN+U can choose the wrong magnetic order, or give one to a crystal that really has none."], "caution": "Some of these results are doubtful; see the notes after them.", "values": {"sites": {"Ag": {"Vzz_1e21_V_per_m2": -1.47, "asymmetry": 0.0}, "Mg": {"Vzz_1e21_V_per_m2": 0.15, "asymmetry": 0.0, "isotope": "25Mg", "quadrupole_coupling_size_MHz": 0.732, "highest_NQR_line_MHz": 0.22}, "Mn": {"Vzz_1e21_V_per_m2": 0.13, "asymmetry": 0.0, "isotope": "55Mn", "quadrupole_coupling_size_MHz": 1.0, "highest_NQR_line_MHz": 0.301}, "Cl": {"Vzz_1e21_V_per_m2": 11.8, "asymmetry": 0.97, "Vzz_axis": "at 23° to its shortest bond (to Mn)", "isotope": "35Cl", "quadrupole_coupling_size_MHz": 23.3, "highest_NQR_line_MHz": 13.4}}}, "structure": {"cell": {"a": 6.298, "c": 11.687}, "sites": [["Ag", "2b", 0, 0, 0], ["Mg", "2c", "1/3", "2/3", 0.25], ["Mn", "2d", "2/3", "1/3", 0.25], ["Cl", "12i", 0.0066, 0.3528, 0.6314]], "relaxed_in": "r²SCAN+U (U = 1.7 eV on Mn)", "starting_structure": "a calculated one from the Alexandria database"}, "ground_state": {"method": "r²SCAN+U", "program": "dft", "energy_above_hull_meV_per_atom": 23, "magnetic_order": "ferromagnetic"}, "notes_on_the_results": {"notes": ["By Löwdin's projections, Cl's p orbital along the axis of Vzz holds 1.76 electrons, and the two across it 1.93 each on average. These counts move charge from anions to cations, so they compare only between sites with like neighbours, and to about 0.03 electron. In our tests an imbalance of under 0.2 electron followed the gradient poorly.", "At Ag, Mg and Mn, a coarser mesh of k-points may change the gradient by up to a quarter, or by 0.04 × 10²¹ V/m² where it is small.", "Where the asymmetry is near 1, Vzz's sign and axis say little.", "The remaining notes are on the crystal's structure and ground state.", "The Mn ions lie on a symmetry axis and, by a rough count from the net moment, may have their d level partly filled. Uniform strains that split it led to no clearly lower state, but no run started from a Jahn–Teller distortion that alternates from ion to ion. So r²SCAN+U could have missed a gap that needs such a distortion, or an order of the orbitals or charges.", "The electrons with a U may settle in several states, and this is the lowest that a search found in this cell.", "The crystal comes out as a metal with its U, which suits insulators: a U favours moments, and an order of charges or orbitals that would open a gap can be missed."]}, "run_times": {"this_property": ["r²SCAN+U single point with electric field gradients, 2 runs (18 atoms, spin-polarised): 22 s (320 k-points) and 32 s (600 k-points) on 16 vCPUs (AMD EPYC).", "r²SCAN+U single point (18 atoms, 320 k-points, spin-polarised): 80 s on 16 vCPUs (Intel Xeon).", "Together these used 36 vCPU-minutes."]}}